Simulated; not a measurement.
{"formula": "Th6Sb3AsP2", "space_group": "C2/m", "property": "optical response and colour of a metal", "method": {"name": "r²SCAN+rVV10", "program": "dft", "known_error": "In our tests on 21 metals, its reflectance near 633 nm missed the measured one by 4 percentage points in the median, but by 19 to 28 in copper, TiN and AuAl₂, and in an earlier test by 38 in VN."}, "notes": ["The spectrum is that of independent particles, without local fields or spin–orbit coupling. The free electrons' damping isn't calculated, but taken as 0.1 eV. The transitions between bands are smeared by 0.1 eV, and their lifetimes, which would smooth peaks and dips, are left out.", "A reflectance is a flat surface's at normal incidence, and the colour is that of its mirror reflection in daylight. They and ε are means over polarisations. The film is free-standing and has that mean ε, and the sunlight is AM1.5G. The sphere is far smaller than the wavelength, and a value for a range is a mean over photon energy. The dip is the lowest clear local minimum from 390 to 750 nm, and its place is only rough.", "The lowest plasmon is taken as the first energy at which ε₁ rises through zero with an ε₂ under 2, or under 5 if that zero is sharp. The strongest peak of energy loss can lie far higher. Over 8 eV ε₁ often grazes zero, so the plasmon can be many eV wide, and another zero could have counted. Its energy hasn't been tested against measurement."], "structure": {"cell": {"a": 7.443, "b": 12.895, "c": 7.596, "beta": 109.06}, "sites": [["Th", "4i", 0.2312, 0, 0.717], ["Th", "8j", 0.2437, 0.3295, 0.7196], ["Sb", "2a", 0, 0, 0], ["Sb", "4g", 0, 0.3362, 0], ["As", "2d", 0, 0.5, 0.5], ["P", "4h", 0, 0.1672, 0.5]], "relaxed_in": "r²SCAN+rVV10", "starting_structure": "a calculated one from the Alexandria database"}, "values": {"unscreened_plasma_energy_of_free_electrons_eV": 2.57, "least_unscreened_plasma_energy_over_polarisations_eV": 1.47, "polarisation_of_plasmon_and_onset": "in the direction in which the crystal conducts best", "lowest_plasmon_eV": 15.64, "interband_onset_eV": null, "reflectance_percent": {"450 nm": 35, "550 nm": 33, "633 nm": 28, "650 nm": 28}, "permittivity_at_633_nm": {"ε1": 4.8, "ε2": 6.3}, "dip_in_reflectance": {"wavelength_nm": 620, "reflectance_percent": 28}, "interband_ε2": {"0.5 eV": 49, "0.75 eV": 30, "1 eV": 25, "1.25 eV": 18, "1.5 eV": 8.9, "2 eV": 6.1, "3 eV": 11, "5 eV": 8.0}, "colour_CIELAB": {"L*": 63, "a*": -6, "b*": -4, "C*": 7}, "sunlight_absorbed_by_an_opaque_piece_percent": 54, "daylight_through_a_10_nm_film_percent": 46, "width_of_hyperbolic_range_eV": 0.18, "absorption_of_a_small_sphere_in_water_um2_per_um3": {"400 to 700 nm": 12, "700 to 1350 nm": 12}, "mean_interband_ε2_from_800_to_2500_nm": 25}, "ground_state": {"method": "r²SCAN+rVV10", "program": "dft", "energy_above_hull_meV_per_atom": 0, "magnetic_order": "none"}, "notes_on_the_results": {"notes": ["The free electrons' plasma energy is 2.57 eV (3.0 along a, 3.0 along b and 1.5 perpendicular to the ab plane). The plasmon is given for light polarised in the direction in which the crystal conducts best. That polarisation's ε₁ first rises through zero at 1.57 eV, but with an ε₂ of 5.8 that is too damped to count as a plasmon. The lowest zero that is sharp, or has little loss, is the plasmon at 15.64 eV.", "Up to 8 eV, the mean ε₂ of the transitions between bands has local peaks of 13 at 3.6 eV and 11 at 5.8 eV. For light polarised in the direction in which the crystal conducts best, the ε₂ of the transitions between bands is already over 1 at 0.3 eV, the lowest energy that is looked at, so no onset is given. A clear window, in which it stays under 1 just above the plasmon, is looked for only where the plasmon lies under 5 eV.", "At 633 nm, depending on the polarisation, the reflectance runs from 27 to 29%, a contrast of 2 points.", "Between 0.5 and 5 eV, a small sphere of it in water absorbs with its most prominent peak at 1.50 eV, where its cross-section for each volume is 19 μm² per μm³ and ε is −1.5 + 6.2i for the polarisation that absorbs most. By 5 eV that cross-section has risen further, to 60. The sphere's plasmon needs ε₁ near −3.5 and a small ε₂.", "From 0.79 eV to 0.97 eV the crystal is hyperbolic: ε₁ is negative for one polarisation and positive for another, and in both larger in size than ε₂. The loss matters least at 0.88 eV, where ε is −26 + 23i along a and 41 + 24i perpendicular to the ab plane. Its lower end is set by the negative ε₁, and just beyond it ε is −33 + 33i along b. Its upper end is set by the positive ε₁, and just beyond it ε is 40 + 42i perpendicular to the ab plane."]}, "run_times": {"this_property": ["r²SCAN+rVV10 single point with independent-particle optics (12 atoms, 192 k-points, 48-point k-mesh for the optics, 239 bands, k·p interpolation between the k-points): 44 s on 16 vCPUs (AMD EPYC)."]}}